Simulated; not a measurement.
{"material": "amorphous SiO₂/largely crystalline HfO₂ with an oxide layer of 75% Y and 25% Eu", "family": "dipole layers between amorphous silica and largely crystalline hafnia", "design": {"dopant": "Y", "codopant": "Eu", "share": 25}, "added_cations_1e14_per_cm2": {"Eu": 1.81, "Y": 5.44}, "method": "Learned potentials made this structure. NEP89 quenched the two films, and PET-MAD relaxed them, and then, with every mass set to 25 u, melted the middle of the stack at 5000 K, held it at 3200 K for 4.5 ps, cooled it to 1400 K in 9 ps and then to 100 K, and relaxed it. r²SCAN in VASP at 420 eV (PAW, Γ point, dipole correction) then relaxed it for up to 12 steps, towards 0.12 eV/Å. Atoms tagged 0 stayed where the potentials put them, and those tagged 2 moved as one body. A threshold shift is the vacuum step of a blank, which is the same stack with a layer of HfO₂, less this stack's. The learned potential is poor for open 4f shells, so it melted Y in place of Eu, and only the DFT relaxation tells the two apart. There Eu is trivalent, with its 4f electrons held in the core, so their levels are left out of the gap. Our DFT code has no PAW file of Eu, Gd or Yb with 4f in the core, so VASP calculated these cells. The undoped ones are our DFT code's.", "check_against_measurements": "This method missed its check: for six elements, differences between mean shifts were 0.32 V off, where 0.25 was allowed and predicting no change gives 0.44. That supports a large change's direction, and not its size. The other quantities are unchecked. No measured shift was compared for Eu. Measured with Y alone, in other stacks: −0.14 V for 0.1 nm of its oxide, and −0.22 V for 0.7 nm (Zheng et al., IEEE Transactions on Electron Devices, 2022).", "limits": "There is no silicon channel, gate metal or fixed charge, and the layer was put at the interface by hand. The potentials have no explicit long-range electrostatics. PET-MAD's energies favour large dipoles more than r²SCAN's do, so it probably exaggerates differences between layers. The slab's free faces can set its gap. The melt's height is fixed by an assumed volume for each oxide, which the added thickness mostly repeats.", "note": "This is one small glass. Its step scatters from glass to glass by 0.6 to 1.2 V, depending on the layer, so only the mean of many is a prediction. A state's shares are of its weight inside VASP's PAW spheres, and another division would give other shares.", "zero_of_the_shifts": "The blank only adds HfO₂ to HfO₂, which should shift nothing, yet its vacuum step lies 0.26 ± 0.05 V from that of the stack with no layer, for an unknown cause. So the zero of these shifts is unsure by about that much, and those from the blank were mostly more negative than the measured ones.", "threshold_shift_of_all_cells_V": {"mean": -0.601, "standard_error": 0.073, "cells": 128, "mean_from_the_stack_with_no_layer": -0.336}, "r2SCAN": {"vacuum_step_hafnia_less_silica_eV": -0.702, "slab_gap_eV": 4.386, "highest_filled_state_shares": {"O": 0.94, "Si": 0.0, "Hf": 0.06, "Eu": 0.0, "Y": 0.0}, "lowest_empty_state_shares": {"O": 0.13, "Si": 0.0, "Hf": 0.79, "Eu": 0.02, "Y": 0.06}, "threshold_shift_V": -1.297, "largest_force_left_eV_per_angstrom": 0.075, "dopants": {"Eu": {"effective_coordination_number": 5.54, "oxygen_bond_angstrom": 2.329, "share_of_its_oxygens_on_Si": 0.36, "share_of_its_oxygens_on_Hf": 0.45}, "Y": {"effective_coordination_number": 5.05, "oxygen_bond_angstrom": 2.251, "share_of_its_oxygens_on_Si": 0.39, "share_of_its_oxygens_on_Hf": 0.54}}, "Si_O_Si_bridges": 44, "oxygens_on_one_Si": 8, "O_O_bonds": 0}, "HSE06_on_that_structure": {"slab_gap_eV": 5.427}, "structure_from_the_learned_potentials": {"cell_angstrom": [10.5, 10.5, 29.0], "elements": "O O O O Si O O Si O O O Si O O Si O O Si O O O O O O O O O O Si O Si O Si O O Si O Si O O O O Si O Si O O Si O O Si Si Si O O Si O O O O O Si Si O Si Si O Si Si Si O O O O O O O O O O O Hf Hf O Hf Hf O O O O O O O O O O O O O Hf O Hf O Hf O O O Hf O O O O Hf O O O O O Hf O Hf O Hf Hf Hf Hf Hf Hf Hf Hf O O O Hf Hf O O Hf O O O Hf O Hf Eu O O O Y Y Y O O O Eu O O Y O O Y Y O O", "tags": "10111101010011110011001101001001100010001001010101010111000000010100100111211111222121211122212122222212121112221111221211211111212212222222111211111111111111111111", "positions_angstrom": [[4.439, 0.607, 12.728], [8.316, 8.392, 5.363], [6.424, 2.242, 12.456], [1.912, 10.483, 12.269], [3.076, 0.016, 13.44], [8.686, 4.63, 12.628], [6.318, 6.711, 5.185], [5.442, 1.258, 11.636], [1.421, 1.264, 5.438], [6.238, 0.16, 10.627], [6.534, 1.057, 5.863], [5.37, 5.598, 5.876], [3.939, 9.632, 10.044], [4.407, 5.254, 9.617], [8.873, 10.074, 11.09], [0.185, 3.166, 11.847], [9.181, 1.003, 5.505], [1.27, 0.757, 8.735], [8.173, 10.175, 12.542], [1.095, 2.039, 9.695], [0.269, 9.429, 5.639], [5.67, 9.144, 5.671], [8.223, 7.179, 12.384], [3.2, 7.451, 8.918], [2.613, 5.385, 7.479], [6.683, 5.376, 11.184], [7.86, 4.992, 8.041], [8.038, 2.604, 7.221], [5.048, 5.697, 11.073], [3.978, 0.631, 5.639], [2.709, 4.539, 6.095], [9.114, 5.97, 10.179], [3.564, 8.114, 10.343], [3.137, 3.019, 6.392], [5.168, 0.045, 7.937], [8.206, 8.943, 8.263], [1.258, 9.932, 9.651], [0.126, 0.5, 6.022], [1.202, 4.577, 5.503], [2.591, 0.856, 7.808], [9.873, 2.252, 17.684], [9.595, 8.329, 7.685], [6.825, 8.054, 5.946], [4.526, 5.04, 12.434], [2.78, 1.459, 6.308], [4.528, 1.692, 10.271], [8.992, 4.563, 5.701], [8.228, 5.851, 11.552], [10.44, 6.802, 5.711], [10.003, 2.93, 14.32], [10.389, 5.257, 6.184], [1.293, 9.472, 11.201], [3.793, 6.082, 8.32], [10.243, 9.187, 11.597], [9.381, 3.497, 9.596], [10.237, 4.058, 13.157], [3.939, 5.173, 5.207], [8.042, 10.459, 7.698], [7.034, 8.044, 7.575], [0.086, 0.824, 7.634], [4.993, 6.322, 7.277], [9.786, 8.22, 6.069], [7.77, 4.099, 6.691], [8.311, 9.136, 9.87], [9.235, 4.966, 8.91], [4.976, 0.267, 9.533], [6.305, 4.276, 6.033], [5.329, 0.082, 6.314], [10.235, 2.457, 10.48], [7.97, 1.132, 6.586], [10.423, 5.112, 7.818], [2.203, 8.094, 11.297], [4.382, 3.66, 20.158], [9.782, 3.608, 20.107], [5.678, 7.071, 23.761], [4.137, 10.417, 16.703], [4.837, 3.942, 15.151], [6.893, 3.527, 19.555], [4.363, 0.083, 19.985], [1.663, 5.253, 18.98], [8.441, 1.819, 21.999], [1.721, 8.816, 23.388], [4.307, 0.067, 22.288], [9.019, 5.561, 17.91], [9.554, 3.569, 22.288], [2.641, 6.893, 18.034], [5.719, 5.314, 21.805], [0.885, 7.454, 17.528], [6.736, 1.693, 17.713], [3.292, 6.763, 16.041], [8.12, 7.065, 23.814], [2.868, 0.067, 23.812], [3.192, 5.318, 22.0], [3.29, 8.678, 18.635], [0.427, 7.069, 23.76], [4.055, 5.199, 18.091], [5.678, 3.567, 23.763], [0.47, 8.815, 21.803], [2.869, 3.567, 23.816], [1.72, 5.317, 23.387], [8.12, 0.066, 23.812], [6.973, 8.816, 23.389], [1.885, 1.789, 19.292], [1.721, 1.815, 23.388], [4.268, 2.002, 18.203], [0.469, 5.318, 21.801], [9.596, 0.073, 20.133], [3.003, 0.186, 18.264], [6.488, 5.308, 17.597], [3.191, 1.818, 21.999], [8.443, 8.816, 21.999], [8.44, 5.318, 21.998], [10.412, 8.94, 16.505], [6.841, 10.169, 19.662], [2.229, 3.104, 16.81], [7.263, 2.992, 15.289], [8.119, 3.568, 23.815], [5.719, 1.809, 21.806], [5.318, 8.683, 19.467], [0.468, 1.808, 21.804], [4.943, 5.523, 16.235], [4.49, 6.909, 20.115], [6.971, 1.815, 23.39], [5.675, 5.175, 19.63], [7.606, 7.106, 17.208], [10.239, 5.49, 19.461], [2.846, 3.489, 18.577], [10.429, 1.778, 19.516], [4.306, 3.568, 22.292], [5.882, 1.685, 19.508], [2.869, 7.066, 23.813], [5.719, 8.815, 21.805], [3.456, 8.984, 13.949], [9.557, 0.068, 22.286], [6.972, 5.317, 23.39], [3.191, 8.817, 21.998], [0.428, 3.569, 23.757], [4.306, 7.069, 22.289], [5.679, 0.068, 23.761], [0.428, 0.067, 23.76], [6.373, 0.171, 15.044], [8.432, 8.9, 19.771], [5.835, 8.236, 17.508], [9.557, 7.068, 22.286], [5.236, 1.785, 16.063], [0.715, 5.3, 13.491], [8.879, 8.742, 17.891], [4.74, 7.317, 11.107], [2.157, 6.956, 13.993], [0.852, 1.736, 15.769], [6.323, 4.154, 13.466], [7.05, 7.353, 19.494], [1.197, 10.409, 17.296], [9.651, 7.206, 20.206], [8.106, 1.228, 14.238], [9.692, 10.494, 15.229], [8.728, 7.765, 15.682], [9.195, 8.486, 13.695], [0.679, 8.209, 14.691], [6.212, 6.763, 15.377], [8.006, 3.442, 17.448], [5.178, 8.948, 15.481], [2.578, 1.014, 14.587], [9.371, 1.067, 10.658]]}, "structure_after_r2SCAN": {"cell_angstrom": [10.5, 10.5, 29.0], "elements": "O O O O Si O O Si O O O Si O O Si O O Si O O O O O O O O O O Si O Si O Si O O Si O Si O O O O Si O Si O O Si O O Si Si Si O O Si O O O O O Si Si O Si Si O Si Si Si O O O O O O O O O O O Hf Hf O Hf Hf O O O O O O O O O O O O O Hf O Hf O Hf O O O Hf O O O O Hf O O O O O Hf O Hf O Hf Hf Hf Hf Hf Hf Hf Hf O O O Hf Hf O O Hf O O O Hf O Hf Eu O O O Y Y Y O O O Eu O O Y O O Y Y O O", "tags": "10111101010011110011001101001001100010001001010101010111000000010100100111211111222121211122212122222212121112221111221211211111212212222222111211111111111111111111", "positions_angstrom": [[4.25, 0.748, 12.628], [8.316, 8.392, 5.363], [6.258, 2.37, 12.376], [1.753, 10.539, 12.106], [2.898, 0.081, 13.284], [8.574, 4.648, 12.522], [6.318, 6.711, 5.185], [5.297, 1.376, 11.562], [1.421, 1.264, 5.438], [6.108, 0.225, 10.624], [6.534, 1.057, 5.863], [5.37, 5.598, 5.876], [3.808, 9.715, 9.988], [4.336, 5.27, 9.626], [8.807, 10.085, 11.02], [0.104, 3.131, 11.822], [9.181, 1.003, 5.505], [1.27, 0.757, 8.735], [8.075, 10.209, 12.431], [1.103, 2.024, 9.707], [0.269, 9.429, 5.639], [5.67, 9.144, 5.671], [8.039, 7.212, 12.277], [3.187, 7.483, 8.843], [2.613, 5.385, 7.479], [6.586, 5.389, 11.096], [7.86, 4.992, 8.041], [8.038, 2.604, 7.221], [4.983, 5.808, 11.035], [3.978, 0.631, 5.639], [2.709, 4.539, 6.095], [9.083, 5.987, 10.154], [3.513, 8.176, 10.26], [3.137, 3.019, 6.392], [5.168, 0.045, 7.937], [8.206, 8.943, 8.263], [1.173, 9.881, 9.554], [0.126, 0.5, 6.022], [1.202, 4.577, 5.503], [2.591, 0.856, 7.808], [9.51, 2.162, 17.343], [9.595, 8.329, 7.685], [6.825, 8.054, 5.946], [4.393, 5.272, 12.414], [2.78, 1.459, 6.308], [4.434, 1.777, 10.156], [8.992, 4.563, 5.701], [8.122, 5.876, 11.476], [10.44, 6.802, 5.711], [9.782, 2.959, 14.226], [10.389, 5.257, 6.184], [1.193, 9.436, 11.101], [3.793, 6.082, 8.32], [10.151, 9.146, 11.504], [9.38, 3.489, 9.56], [10.086, 4.061, 13.07], [3.939, 5.173, 5.207], [8.042, 10.459, 7.698], [7.034, 8.044, 7.575], [0.086, 0.824, 7.634], [4.993, 6.322, 7.277], [9.786, 8.22, 6.069], [7.77, 4.099, 6.691], [8.21, 9.125, 9.852], [9.235, 4.966, 8.91], [4.887, 0.322, 9.498], [6.305, 4.276, 6.033], [5.329, 0.082, 6.314], [10.212, 2.435, 10.44], [7.97, 1.132, 6.586], [10.423, 5.112, 7.818], [2.139, 8.085, 11.211], [3.958, 3.646, 19.814], [9.384, 3.642, 19.678], [5.195, 7.088, 23.364], [3.869, 10.335, 16.469], [4.518, 3.996, 14.899], [6.462, 3.512, 19.276], [3.949, 0.085, 19.667], [1.363, 5.165, 18.742], [7.958, 1.836, 21.601], [1.238, 8.833, 22.99], [3.824, 0.084, 21.89], [8.678, 5.546, 17.58], [9.071, 3.586, 21.89], [2.384, 6.831, 17.89], [5.236, 5.331, 21.408], [0.532, 7.348, 17.543], [6.364, 1.702, 17.419], [2.981, 6.779, 15.848], [7.637, 7.082, 23.416], [2.385, 0.084, 23.414], [2.709, 5.334, 21.602], [2.932, 8.686, 18.308], [-0.056, 7.086, 23.362], [3.719, 5.133, 17.784], [5.195, 3.584, 23.365], [-0.013, 8.832, 21.405], [2.385, 3.584, 23.418], [1.237, 5.334, 22.99], [7.636, 0.083, 23.414], [6.49, 8.833, 22.991], [1.482, 1.77, 18.939], [1.238, 1.832, 22.99], [3.881, 1.979, 17.878], [-0.014, 5.334, 21.404], [9.124, 0.097, 19.758], [2.664, 0.163, 17.962], [6.145, 5.294, 17.334], [2.708, 1.835, 21.601], [7.96, 8.833, 21.601], [7.957, 5.335, 21.6], [10.163, 8.809, 16.367], [6.398, 10.152, 19.272], [1.882, 3.12, 16.484], [6.996, 3.103, 15.115], [7.636, 3.585, 23.417], [5.236, 1.826, 21.408], [4.919, 8.672, 19.111], [-0.015, 1.825, 21.406], [4.623, 5.548, 15.985], [3.965, 6.881, 19.685], [6.488, 1.832, 22.992], [5.284, 5.153, 19.298], [7.316, 7.021, 16.892], [9.938, 5.559, 19.096], [2.469, 3.452, 18.267], [10.041, 1.781, 19.195], [3.823, 3.585, 21.894], [5.466, 1.669, 19.17], [2.385, 7.084, 23.415], [5.236, 8.832, 21.407], [3.262, 9.03, 13.715], [9.074, 0.085, 21.889], [6.488, 5.334, 22.992], [2.708, 8.834, 21.6], [-0.055, 3.586, 23.36], [3.823, 7.086, 21.891], [5.196, 0.085, 23.363], [-0.056, 0.084, 23.362], [6.107, 0.153, 14.805], [7.992, 8.905, 19.42], [5.478, 8.095, 17.19], [9.074, 7.085, 21.888], [4.811, 1.798, 15.718], [0.568, 5.306, 13.354], [8.485, 8.699, 17.562], [4.752, 7.437, 10.974], [1.987, 6.935, 13.797], [0.553, 1.672, 15.579], [6.193, 4.316, 13.425], [6.601, 7.355, 19.243], [0.881, 10.317, 17.046], [9.181, 7.203, 19.838], [7.876, 1.252, 14.135], [9.451, 10.361, 15.05], [8.538, 7.59, 15.434], [9.059, 8.51, 13.575], [0.516, 8.147, 14.598], [5.985, 6.647, 15.061], [7.676, 3.439, 17.251], [4.946, 8.921, 15.215], [2.405, 1.047, 14.458], [9.341, 1.046, 10.551]]}, "run_times": ["melt and quench of 2 cells with the learned potential PET-MAD, 64 runs (164 atoms): 2,312 to 5,777 s each on 4 vCPUs (AMD EPYC, Intel Xeon).", "r²SCAN relaxation in VASP, 128 runs (164 atoms): 1,114 to 4,416 s each on 16 vCPUs (AMD EPYC, Intel Xeon).", "HSE06 single point in VASP, 4 runs (164 atoms): 1,417 to 2,151 s each on 16 vCPUs (AMD EPYC)."]}